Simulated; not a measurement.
{"material": "amorphous Ge₂₇Te₄₆Se₂₇", "family": "selector and phase-change alloys", "design": {"base": "Te", "second": "Ge", "second_percent": 27, "third": "Se", "third_percent": 27, "fourth": null, "fourth_percent": 0}, "nominal_atomic_percent": {"Ge": 27.0, "Se": 27.0, "Te": 46.0}, "method": "One cell of this glass, which learned potentials quenched from the melt and DFT then relaxed. One cell's values scatter about the glass's. The melts were cooled under a load, which was chosen to bring six trial glasses near their measured densities. So fast a quench leaves more disorder than a real glass has, and the composition may really crystallise or unmix. VASP then calculated the cells in r²SCAN+rVV10 at one k-point, without spin. A cell counts as relaxed if no force is over 0.15 eV/Å. A learned potential proposes how the ions follow a strain or a field, and directions in which it slides are pinned. That can leave one cell's modulus a fifth too high. The moduli are Voigt's averages, an upper bound. Neighbours are counted within 0.4 Å of the sum of their covalent radii but not across four-membered rings, and their means are over the atoms. The mean bond length averages each kind of bond's median. The formation energy is from the elements' crystals and molecules, whose runs had their own cutoff and k-meshes, with no correction. The electrons' responses are plain r²SCAN's. The spectrum is of independent electrons on a finer mesh, with the empty bands raised by HSE06's shift. Tauc's line is fitted where α is 100,000 to 400,000 per cm. The index is at 1550 nm, from that spectrum alone. The index leaves out the defects' absorption, below the Tauc gap or under 0.25 eV in r²SCAN. A nearly gapless cell's index can be a fifth from the others'.", "check_against_measurements": {"summary": "Against measurements on chalcogenide films and glasses, this method's mean error, and its root-mean-square error in a change, were: density 3% low and 4% (32 cases, and 1 with no value); Young's modulus 14% low and 20% (32 cases); index 7% high and 11% (18 cases); dielectric constant κ 4% high and 24% (8 cases, and 2 with no value); Tauc gap 22% low and 29% (27 cases). Over amorphous materials of all sorts, they were 1% high and 2% for 50 bond lengths, and 1% high and 13% for 53 coordination numbers. Between like materials the Tauc gap did no better than predicting no change. There were too few cases to judge dielectric constant κ. No formation energy or thermal conductivity was compared.", "properties": {"density": {"bar": "met", "least_change_taken_as_resolved": "10%"}, "Young's modulus": {"bar": "missed, with an error in a change of 20%, against a bar of 13% and 44% for predicting no change", "least_change_taken_as_resolved": "22%"}, "refractive index": {"bar": "missed, with an error in a change of 11%, against a bar of 3.5% and 22% for predicting no change", "least_change_taken_as_resolved": "13%"}, "mean bond length": {"bar": "missed, with an error in a change of 2.7% among films, against a bar of 2% and 22% for predicting no change", "least_change_taken_as_resolved": "4%"}, "mean coordination number": {"bar": "missed, with an error in a change of 13% (15% among films), against a bar of 10% and 69% for predicting no change", "least_change_taken_as_resolved": "17%"}}, "failed": {"Tauc gap, between like materials": "an error in a change of 29%, against a bar of 9% and 24% for predicting no change"}}, "atoms_in_the_cell": {"Ge": 27, "Se": 27, "Te": 46}, "density_g_per_cm3": 4.955, "youngs_modulus_gpa": 15.79, "mean_coordination": 2.6, "mean_bond_length_angstrom": 2.569, "formation_energy_ev_per_atom": -0.039, "static_dielectric_constant": 15.6, "refractive_index": 3.385, "tauc_gap_ev": 0.997, "bulk_modulus_gpa": 14.26, "shear_modulus_gpa": 6.002, "electronic_dielectric_constant": 10.185, "hse06_gap_between_levels_at_gamma_ev": 1.094, "failures": [], "structure_from_the_learned_potential": {"cubic_cell_side_angstrom": 14.959, "positions_angstrom": {"Ge": [[6.437, 11.261, 8.829], [1.971, 0.761, 6.845], [9.334, 2.357, 6.051], [3.979, 7.689, 5.336], [13.841, 3.092, 9.631], [0.618, 5.482, 2.271], [5.666, 14.799, 0.646], [3.829, 13.085, 10.44], [5.356, 6.844, 12.491], [14.138, 8.961, 10.516], [9.806, 12.377, 10.313], [14.146, 13.785, 0.076], [13.088, 11.976, 12.065], [9.338, 6.182, 5.94], [7.924, 11.658, 1.523], [10.479, 0.536, 4.771], [7.126, 8.004, 7.077], [13.07, 7.249, 2.63], [0.853, 8.089, 7.199], [10.151, 8.399, 3.237], [6.854, 1.21, 3.678], [4.25, 0.311, 12.446], [13.513, 13.382, 3.581], [12.101, 0.946, 1.295], [12.99, 4.312, 12.679], [5.217, 10.991, 14.141], [9.524, 10.94, 13.834]], "Se": [[5.897, 12.036, 11.017], [12.138, 12.073, 9.874], [3.968, 6.079, 7.047], [4.558, 0.42, 10.062], [2.143, 9.223, 5.542], [7.25, 5.651, 6.98], [12.209, 8.381, 4.541], [11.601, 2.064, 3.305], [8.075, 1.486, 7.844], [6.324, 14.474, 13.347], [0.174, 10.758, 11.766], [14.395, 1.194, 0.664], [9.082, 13.053, 14.873], [5.803, 12.777, 1.985], [8.814, 10.66, 11.592], [12.051, 13.507, 1.602], [4.039, 6.572, 3.213], [13.515, 14.188, 12.762], [8.92, 6.397, 3.604], [7.715, 3.231, 4.543], [4.533, 0.953, 4.205], [2.711, 13.42, 12.525], [7.021, 1.641, 1.353], [10.665, 1.498, 14.457], [13.373, 4.918, 2.974], [5.992, 8.974, 5.234], [0.386, 7.893, 2.289]], "Te": [[11.177, 7.783, 0.91], [13.543, 0.64, 8.81], [14.446, 11.012, 2.963], [11.489, 4.182, 10.495], [1.324, 0.729, 9.376], [9.68, 8.636, 6.888], [7.901, 7.101, 11.948], [13.838, 6.591, 13.686], [8.764, 12.038, 7.95], [6.222, 8.708, 9.384], [12.142, 10.477, 13.996], [11.044, 4.268, 6.53], [11.107, 6.72, 9.258], [2.65, 8.011, 14.701], [3.967, 9.109, 12.394], [0.295, 2.304, 5.537], [4.281, 4.894, 11.038], [14.398, 6.07, 6.35], [1.537, 13.403, 5.736], [12.072, 13.646, 5.73], [3.138, 0.494, 0.835], [8.379, 14.109, 4.157], [10.355, 0.733, 8.914], [4.422, 1.658, 6.688], [6.725, 3.659, 10.535], [7.521, 9.489, 0.033], [2.548, 4.545, 3.739], [0.949, 4.886, 14.708], [2.598, 11.71, 8.627], [3.781, 10.044, 1.305], [2.635, 7.394, 8.986], [11.481, 3.904, 14.751], [0.087, 2.906, 11.955], [3.488, 2.383, 13.79], [5.342, 6.256, 0.051], [9.384, 14.762, 11.286], [14.077, 9.83, 8.039], [4.812, 12.267, 7.084], [9.18, 10.833, 3.695], [11.709, 8.332, 11.431], [0.566, 6.791, 10.86], [0.675, 0.02, 3.541], [1.067, 11.975, 0.894], [8.063, 5.458, 14.234], [0.714, 4.142, 7.85], [7.586, 2.92, 12.979]]}}, "structure_relaxed_by_dft": {"cubic_cell_side_angstrom": 14.946, "positions_angstrom": {"Ge": [[6.594, 11.347, 8.871], [1.97, 0.703, 6.778], [9.428, 2.338, 6.352], [3.924, 7.598, 5.048], [13.138, 3.107, 9.151], [0.424, 5.295, 2.094], [5.791, 14.836, 0.756], [4.042, 13.073, 10.552], [5.233, 6.903, 12.322], [14.674, 9.147, 10.766], [10.009, 12.105, 10.46], [14.097, 13.768, 0.12], [13.402, 12.195, 12.019], [9.331, 6.237, 5.915], [7.916, 11.579, 1.404], [10.335, 0.435, 4.972], [7.03, 8.113, 6.781], [12.937, 7.166, 2.605], [1.023, 7.852, 7.209], [10.089, 8.52, 3.131], [6.825, 1.203, 3.879], [4.416, 0.428, 12.476], [13.403, 13.29, 3.537], [11.836, 0.826, 1.392], [12.473, 4.496, 12.576], [4.999, 10.941, 14.591], [9.853, 10.487, 14.064]], "Se": [[6.09, 11.93, 11.126], [12.321, 12.025, 9.884], [3.918, 5.858, 6.596], [4.855, 0.358, 10.107], [2.135, 9.125, 5.516], [7.176, 5.747, 6.849], [12.102, 8.388, 4.491], [11.161, 1.983, 3.343], [8.373, 1.636, 8.371], [6.504, 14.662, 13.448], [0.626, 11.227, 11.548], [14.11, 1.254, 0.887], [9.171, 12.815, 14.727], [5.86, 12.775, 1.996], [9.112, 10.334, 11.694], [11.833, 13.387, 1.656], [3.846, 6.482, 2.89], [13.558, 14.412, 12.786], [8.96, 6.456, 3.554], [7.571, 3.118, 5.06], [4.463, 1.263, 4.137], [2.92, 13.498, 12.619], [7.215, 1.595, 1.574], [10.527, 1.389, 14.434], [13.18, 4.829, 2.971], [5.915, 8.938, 4.847], [0.279, 7.705, 2.192]], "Te": [[11.174, 7.899, 0.809], [13.734, 0.455, 8.825], [14.319, 10.884, 3.024], [10.629, 5.057, 10.791], [1.477, 0.742, 9.343], [9.601, 8.635, 6.954], [7.44, 7.244, 10.951], [13.593, 6.6, 13.705], [8.973, 12.003, 8.06], [5.713, 8.857, 8.921], [12.636, 10.681, 13.953], [11.079, 4.367, 6.542], [12.264, 6.823, 9.355], [2.128, 8.178, 14.138], [4.001, 9.259, 12.425], [0.193, 2.2, 5.512], [3.942, 4.721, 11.379], [14.483, 5.958, 6.204], [1.639, 13.361, 5.549], [12.078, 13.594, 5.766], [3.239, 0.459, 0.858], [8.127, 14.037, 4.597], [10.571, 1.005, 9.644], [4.346, 1.778, 6.647], [6.324, 3.629, 10.386], [7.038, 9.334, 0.423], [2.414, 4.472, 3.551], [0.61, 4.599, 14.573], [2.812, 11.784, 8.649], [3.272, 9.753, 1.442], [2.731, 6.815, 8.859], [11.199, 3.829, 14.779], [14.348, 3.099, 11.566], [3.506, 2.449, 13.849], [5.978, 6.13, 14.676], [9.441, 14.385, 11.553], [14.244, 9.535, 8.213], [5.023, 12.518, 7.169], [9.22, 10.955, 3.626], [12.211, 8.585, 11.622], [1.102, 7.024, 11.339], [0.592, 14.873, 3.416], [1.247, 11.795, 1.161], [8.463, 5.775, 13.238], [0.533, 3.936, 7.82], [7.736, 3.066, 12.628]]}}, "run_times": ["melt and quench on a learned NEP in LAMMPS, and an anneal on PET-MAD-S 1.6, 6 runs (100 atoms): 746 to 1,008 s each on 4 vCPUs (AMD EPYC).", "r²SCAN+rVV10 relaxation in VASP, 6 runs (100 atoms): 616 to 2,088 s each on 16 vCPUs (AMD EPYC, Intel Xeon).", "r²SCAN response to a field in VASP, 4 runs (100 atoms): 1,910 to 5,613 s each on 16 vCPUs (AMD EPYC, Intel Xeon).", "r²SCAN+rVV10 force constants in VASP, 3 runs (100 atoms): 879 to 3,626 s each on 16 vCPUs (AMD EPYC).", "r²SCAN+rVV10 elastic constants in VASP, 6 runs (100 atoms): 946 to 1,399 s each on 16 vCPUs (AMD EPYC, Intel Xeon).", "HSE06 levels in VASP, 4 runs (100 atoms): 211 to 315 s each on 16 vCPUs (AMD EPYC, Intel Xeon).", "r²SCAN optical spectrum in VASP, 4 runs (100 atoms): 539 to 957 s each on 16 vCPUs (AMD EPYC, Intel Xeon)."]}